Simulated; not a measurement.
{"series": "Core levels after adsorption of the hydrides of group 16 on amorphous HfO₂ with 6.7 OH per nm²", "what_changes": "the element", "about": "These values are gathered from the members' own records, and the series may have further members that aren't given here. A pair of members is compared in the methods that have both. The methods disagree on it if two put it in opposite orders, each by more than any stated margin, and it's otherwise too close to tell if one is within that margin. Signs are counted likewise. A percentage is null where the mean size is within the margin. Agreement between methods doesn't show that they're right.", "quantities": [{"quantity": "shift of the named atom's line from the free molecule's, in eV", "methods_and_checks": ["Plane-wave PAW DFT in VASP 6.6.1, as the difference of total energies with and without a core hole, corrected on a surface for the hole's periodic images. Each functional takes the same structure, which r²SCAN+rVV10 in our DFT code relaxed, mostly from a learned potential's proposal. Each element's binding energies are tied to one measured line, so the functionals' agreement on their size shows little, and it's their changes between members that test them. The runs have a frozen core, and on our test molecules r²SCAN's 2p shifts of Al, Si, P and S were on average 6 to 7% larger than all-electron PySCF's, by up to 0.6 eV, and some metals' were off by as large a share or more. A small shift whose initial- and final-state parts nearly cancel can be off by a larger one. A member with unlike atoms of an element gives the sort that its note names. Unless the quantity names an element, that atom can be of another element from one member to the next, as the one that binds comes first. Outside metals each face has its own zero, its vacuum level, so a change of binding energy between faces includes that of their potentials, and spectra wouldn't show it as it stands. Members can differ in their site and coverage, and their own records have the known errors."], "members": [{"member": "H2O", "note": "1s of O in H2O, bonded to 2 H, and to Hf of the surface; counted from free H2O's O bonded to 2 H; its sort is unchecked against measurements", "r²SCAN": -2.04, "HSE06": -2.01, "PBEsol": -2.14}, {"member": "H2S", "note": "2p3/2 of S in H2S, bonded to 2 H, and to Hf of the surface; counted from free H2S's S bonded to 2 H; its sort is unchecked against measurements", "r²SCAN": -1.4, "HSE06": -1.34, "PBEsol": -1.54}, {"member": "H2Se", "note": "3d5/2 of Se in H2Se, bonded to 2 H, and to Hf of the surface; counted from free H2Se's Se bonded to 2 H; its sort is unchecked against measurements", "r²SCAN": -1.46, "HSE06": -1.4, "PBEsol": -1.59}], "agreement": {"margin": 0.1, "all methods": {"on_each_member's_sign": {"agree": 3, "disagree": 0}, "on_each_pair's_order": {"agree": 2, "disagree": 0, "too_close_to_tell": 1}}, "HSE06 against r²SCAN": {"on_each_member's_sign": {"agree": 3, "disagree": 0}, "on_each_pair's_order": {"agree": 2, "disagree": 0, "too_close_to_tell": 1}, "mean_difference": 0.05, "mean_absolute_difference_as_percent_of_the_mean_size": 3.1, "mean_absolute_difference_in_changes_between_members_as_percent_of_their_mean_size": 4.7}, "PBEsol against r²SCAN": {"on_each_member's_sign": {"agree": 3, "disagree": 0}, "on_each_pair's_order": {"agree": 2, "disagree": 0, "too_close_to_tell": 1}, "mean_difference": -0.123, "mean_absolute_difference_as_percent_of_the_mean_size": 7.6, "mean_absolute_difference_in_changes_between_members_as_percent_of_their_mean_size": 6.3}}}, {"quantity": "shift from the substrate's own line, of a surface atom that the species has changed, in eV", "methods_and_checks": ["Plane-wave PAW DFT in VASP 6.6.1, as the difference of total energies with and without a core hole, corrected on a surface for the hole's periodic images. Each functional takes the same structure, which r²SCAN+rVV10 in our DFT code relaxed, mostly from a learned potential's proposal. Each element's binding energies are tied to one measured line, so the functionals' agreement on their size shows little, and it's their changes between members that test them. The runs have a frozen core, and on our test molecules r²SCAN's 2p shifts of Al, Si, P and S were on average 6 to 7% larger than all-electron PySCF's, by up to 0.6 eV, and some metals' were off by as large a share or more. A small shift whose initial- and final-state parts nearly cancel can be off by a larger one. A member with unlike atoms of an element gives the sort that its note names. Unless the quantity names an element, that atom can be of another element from one member to the next, as the one that binds comes first. Outside metals each face has its own zero, its vacuum level, so a change of binding energy between faces includes that of their potentials, and spectra wouldn't show it as it stands. Members can differ in their site and coverage, and their own records have the known errors."], "members": [{"member": "H2O", "note": "4f7/2 of surface Hf bonded to 6 O, and to O of the species; its sort is unchecked against measurements", "r²SCAN": 0.38, "HSE06": 0.4, "PBEsol": 0.34}, {"member": "H2S", "note": "4f7/2 of surface Hf bonded to 6 O, and to S of the species; its sort is unchecked against measurements", "r²SCAN": 0.25, "HSE06": 0.27, "PBEsol": 0.23}, {"member": "H2Se", "note": "4f7/2 of surface Hf bonded to 6 O, and to Se of the species; its sort is unchecked against measurements", "r²SCAN": 0.23, "HSE06": 0.25, "PBEsol": 0.2}], "agreement": {"margin": 0.1, "all methods": {"on_each_member's_sign": {"agree": 3, "disagree": 0}, "on_each_pair's_order": {"agree": 2, "disagree": 0, "too_close_to_tell": 1}}, "HSE06 against r²SCAN": {"on_each_member's_sign": {"agree": 3, "disagree": 0}, "on_each_pair's_order": {"agree": 2, "disagree": 0, "too_close_to_tell": 1}, "mean_difference": 0.02, "mean_absolute_difference_as_percent_of_the_mean_size": 7.0, "mean_absolute_difference_in_changes_between_members_as_percent_of_their_mean_size": null}, "PBEsol against r²SCAN": {"on_each_member's_sign": {"agree": 3, "disagree": 0}, "on_each_pair's_order": {"agree": 2, "disagree": 0, "too_close_to_tell": 1}, "mean_difference": -0.03, "mean_absolute_difference_as_percent_of_the_mean_size": 10.5, "mean_absolute_difference_in_changes_between_members_as_percent_of_their_mean_size": null}}}]}